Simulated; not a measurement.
{"formula": "Ca3Pt8Bi", "space_group": "R3m", "property": "orbital make-up of the electronic states", "method": {"name": "r²SCAN, with Löwdin's projections of the states", "program": "our DFT code", "known_error": "In our tests on 61 crystals, our DFT code and VASP agreed within 0.05 eV on a centre and 1 point on a share nine times in ten, but another choice of orbitals often changes a share by 10 to 60% of itself, and typically moves a centre by 0.1 eV, or by 0.3 for an early metal's d and 0.7 for a metal's p."}, "notes": ["Our DFT code projects the states on free atoms' orbitals, made orthogonal by Löwdin's method, and our own script averages over energy, so counts and shares are approximate.", "A shell's centre is the mean energy of the middle 80% of its filled states, over all its element's atoms, and its marks are the means around their 10% and 90% points. Its count includes its share of the bonds, so a formally empty shell has one too.", "Energies are from the Fermi level, and states are counted down to −12 eV, or −17 for Bi 6s and Bi 6p. A shell may have gaps between its marks, so its centre is a mean and needn't be a level. Weight in a distant band can pull a mark far out, and the centre too.", "Densities of states are of both spins, and are converged to about 5%, except beside narrow peaks and in dips. Those at the Fermi level are averaged over about 0.1 eV, so beside a steep edge they take in its tail.", "The rest of the states lies in shells that aren't named, such as most elements' outer s, or in no orbital, as between the atoms. Most metals' empty p shells aren't projected on, so their neighbours' counts and shares take in part of that weight.", "The empty d shell of Ca is projected on for the shares, and not for the counts.", "The d shell of Ca is wide enough to take in part of the neighbours' states, so its weight at the Fermi level can be too high.", "These states are calculated without spin–orbit coupling, which would split Bi 6p and Pt 5d."], "structure": {"cell": {"a": 5.423, "c": 26.603}, "sites": [["Ca", "3a", 0, 0, 0], ["Ca", "3a", 0, 0, 0.1278], ["Ca", "3a", 0, 0, 0.5079], ["Pt", "3a", 0, 0, 0.3133], ["Pt", "3a", 0, 0, 0.8144], ["Pt", "9b", 0.1652, 0.8348, 0.3995], ["Pt", "9b", 0.1666, 0.8334, 0.8963], ["Bi", "3a", 0, 0, 0.6382]], "relaxed_in": "r²SCAN", "starting_structure": "a calculated one from the Alexandria database"}, "values": {"filled_shells": {"Pt 5d": {"electrons_per_atom": 9.1, "centre_eV": -3.28, "lower_mark_eV": -5.4, "upper_mark_eV": -1.3}, "Bi 6s": {"electrons_per_atom": 1.9, "centre_eV": -11.26, "lower_mark_eV": -12.2, "upper_mark_eV": -3.5}, "Bi 6p": {"electrons_per_atom": 3.2, "centre_eV": -3.96, "lower_mark_eV": -6.4, "upper_mark_eV": -0.3}}, "states_at_the_fermi_level_per_eV_per_atom": 0.53, "mean_states_per_eV_per_atom_in_ranges_from_the_fermi_level": {"−1.5 to 0 eV": 0.64, "−0.3 to 0 eV": 0.61, "0 to 0.3 eV": 0.49, "0 to 1.5 eV": 0.45}, "shares_at_the_fermi_level_percent": {"Pt 5d": 57, "Bi 6p": 14, "Ca 3d": 9, "the rest": 20}, "states_at_the_fermi_level_per_eV_per_atom_of_its_element": {"Ca 3d": 0.19, "Pt 5d": 0.46, "Bi 6s": 0.011, "Bi 6p": 0.9}}, "ground_state": {"method": "r²SCAN", "program": "our DFT code", "energy_above_hull_meV_per_atom": 35, "magnetic_order": "none"}, "notes_on_the_results": {"notes": ["Within 1.5 eV of the Fermi level the density of states, per eV and atom and averaged over about 0.1 eV, is highest (1.11) at −1.35 eV. Within 1.5 eV of the Fermi level it is lowest (0.29) at +1.30 eV."]}, "run_times": {"this_property": ["Our DFT code, r²SCAN single point with density of states, 2 runs (12 atoms, 8×8×8 k-mesh, 14×14×14 k-mesh for the density of states): 81 to 82 s each on 16 vCPUs (AMD EPYC).", "Of these, the runs added for the analysis of the shells (methods run: r²SCAN) used 22 vCPU-minutes.", "Of these, the runs added for the analysis of the Fermi level (methods run: r²SCAN) used 22 vCPU-minutes.", "A calculation may also rest on runs that weren't added for it."]}}